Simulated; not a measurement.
{"formula": "BaNi2Sc8O15", "space_group": "Cmc2_1", "property": "relaxed structure and formation energy", "method": {"name": "r²SCAN+U (U = 2.4 eV on Ni)", "program": "dft", "known_error": "On oxides and halides with a U in our tests, it missed measured formation enthalpies by 0.03 eV per atom and volumes by 1% on average. Its competing phases and elements may have used any of our builds. Put on one zero, their energies agreed within 0.13 meV per atom in nine of ten, but about one magnetic run in fifty ended in another state."}, "notes": ["A learned potential took the relaxation's first steps, and DFT finished it. No distortion of lower symmetry was looked for, except any that an order of spins or orbitals brings, so the crystal may be unstable against one.", "The hull is built from a list of measured and predicted phases of these elements, in the same method. Most of those were relaxed by a learned potential and then loosely by DFT, which in a few left the potential's cell as it was.", "The energies of the metals with a U, and of O₂, F₂ and Cl₂, each have a shift that is fitted to measured formation enthalpies.", "A label such as Sc1 counts that element's sites, in the structure's order.", "The formation energy is relative to bcc Ba, Ni's fitted energy, hcp Sc (ferromagnetic in r²SCAN, unlike the real metal; the moments lower that metal by about 40 meV per Sc atom) and O₂'s fitted energy.", "Our list of phases has no other structure of this formula, so none was compared.", "The relaxed crystal is itself among the listed phases, one from the Materials Project.", "In our tests on oxides of divalent Mn or Ni, the gap in r²SCAN with a U was mostly too narrow, by up to 1.8 eV.", "r²SCAN+U can choose the wrong magnetic order, or give one to a crystal that really has none."], "caution": "Some of these results are doubtful; see the notes after them.", "values": {"formation_energy_eV_per_atom": -3.446, "energy_above_hull_meV_per_atom": 13, "band_gap_eV": 4.09, "gap_is_direct": true, "least_direct_gap_eV": 4.09, "density_g_per_cm3": 4.53, "volume_Å3_per_atom": 12.04, "magnetic_order": "antiferromagnetic", "kind_of_order_is_decided_in_this_method": false, "net_moment_μB_per_formula_unit": 0.0, "dimensions_of_bonding": 3, "is_polar": true, "nearest_neighbours_Å": {"Sc–O": 2.02, "Ni–O": 2.07, "Ba–O": 2.78}, "neighbours": {"Ba": "12 O at 2.78 to 3.50 Å, 2 Ni at 3.40 Å and 1 Sc at 3.45 Å [BaO₁₂ cuboctahedron]", "Ni": "6 O at 2.07 to 2.15 Å and 1 Sc at 2.67 Å [NiO₆ octahedron, angles 84 to 103°]", "Sc1, Sc3 and Sc4": "6 O at 2.03 to 2.34 Å [ScO₆ octahedron, uneven bonds, angles 81 to 105°]", "Sc2": "6 O (5 at 2.02 to 2.12 and 1 at 2.48 Å) [ScO₆ octahedron, uneven bonds, angles 79 to 103°]", "Sc5": "6 O at 2.04 to 2.18 Å and 1 Ni at 2.67 Å [ScO₆ octahedron, angles 83 to 105°]", "O1 and O3": "3 Sc at 2.02 to 2.06 Å and 1 Ba at 2.78 to 2.83 Å", "O2": "6 Sc (2 at 2.28, 3 at 2.34 and 1 at 2.48 Å)", "O4 and O6": "3 Sc at 2.04 to 2.12 Å, 1 Ni at 2.08 to 2.12 Å and 1 Ba at 3.35 to 3.50 Å", "O5, O7 and O8": "1 Ni at 2.07 to 2.11 Å, 3 Sc at 2.06 to 2.19 Å and 1 Ba at 2.88 to 3.07 Å", "O9": "3 Sc (1 at 2.03, 1 at 2.04 and 1 at 2.14 Å) and 1 Ni at 2.15 Å"}, "shortest_distances_of_other_pairs_Å": {"Sc–Sc": 3.04}, "lowest_mixture_of_other_formulas": [{"formula": "Sc2O3", "space_group": "Ia-3", "share_of_atoms": 0.577, "formation_energy_eV_per_atom": -3.946, "structure_is_from": "the Materials Project"}, {"formula": "BaSc2O4", "space_group": "C2/c", "share_of_atoms": 0.269, "formation_energy_eV_per_atom": -3.687, "structure_is_from": "the Materials Project"}, {"formula": "NiO", "space_group": "Fm-3m", "share_of_atoms": 0.154, "formation_energy_eV_per_atom": -1.234, "structure_is_from": "the Materials Project"}], "energy_above_that_mixture_meV_per_atom": 13}, "structure": {"cell": {"a": 11.98, "b": 10.741, "c": 9.735}, "sites": [["Ba", "4a", 0, 0.2249, 0.0076], ["Ni", "8b", 0.2442, 0.088, 0.1008], ["Sc", "4a", 0, 0.0645, 0.353], ["Sc", "4a", 0, 0.4386, 0.6262], ["Sc", "8b", 0.13, 0.3319, 0.3429], ["Sc", "8b", 0.1322, 0.1632, 0.637], ["Sc", "8b", 0.2365, 0.4125, 0.8744], ["O", "4a", 0, 0.1003, 0.7518], ["O", "4a", 0, 0.2468, 0.4853], ["O", "4a", 0, 0.395, 0.2236], ["O", "8b", 0.1257, 0.4819, 0.4825], ["O", "8b", 0.1283, 0.015, 0.4917], ["O", "8b", 0.1277, 0.3383, 0.7278], ["O", "8b", 0.1294, 0.1583, 0.2456], ["O", "8b", 0.2457, 0.248, 0.4874], ["O", "8b", 0.247, 0.4318, 0.2384]], "relaxed_in": "r²SCAN+U (U = 2.4 eV on Ni)", "before_relaxation": {"source": "a calculated one from the Materials Project", "space_group": "Cmc2_1", "cell": {"a": 12.097, "b": 10.831, "c": 9.808}, "sites": [["Ba", "4a", 0, 0.2354, 0], ["Ni", "8b", 0.243, 0.0879, 0.1004], ["Sc", "4a", 0, 0.0635, 0.3515], ["Sc", "4a", 0, 0.4363, 0.6252], ["Sc", "8b", 0.1296, 0.3327, 0.3426], ["Sc", "8b", 0.1324, 0.1639, 0.6368], ["Sc", "8b", 0.238, 0.4128, 0.8744], ["O", "4a", 0, 0.1012, 0.7522], ["O", "4a", 0, 0.2502, 0.4863], ["O", "4a", 0, 0.3979, 0.2242], ["O", "8b", 0.1262, 0.4831, 0.4824], ["O", "8b", 0.1277, 0.0161, 0.4921], ["O", "8b", 0.1276, 0.3381, 0.7292], ["O", "8b", 0.1289, 0.1591, 0.2454], ["O", "8b", 0.245, 0.2481, 0.4874], ["O", "8b", 0.2481, 0.4314, 0.2392]]}}, "notes_on_the_results": {"notes": ["The lowest orders that were compared lie within 1 meV per magnetic atom of each other, so in this method the crystal would order only below about 10 K, if at all, unless other pairs of spins couple more strongly.", "Through its 12 O, Ba shares faces with 2 Ni and 4 Sc, edges with 6 Sc, and corners with 4 Ni and 12 Sc. Through its 6 O, Ni shares faces with 1 Ba and 1 Sc, edges with 5 Sc, and corners with 2 Ba and 5 Sc. Through its 6 O, each Sc shares faces with 0 to 1 Ba and 0 to 1 Ni, edges with 0 to 1 Ba, 0 to 2 Ni and 4 to 6 Sc, and corners with 0 to 2 Ba, 0 to 4 Ni and 3 to 7 Sc (Sc–O–Sc 118 to 180°).", "The magnetic order is undecided, since the lowest states are too close to rank with confidence.", "The gap depends on the order: in r²SCAN+U and on the same k-points, another state, with a net moment of 2.0 μB per formula unit, has a gap that is 0.12 eV narrower.", "Occupations of the d shells' natural orbitals, out of 1 for each spin, with U = 2.4 eV on Ni: Ni, majority 1.00 × 3, 0.99 × 2 and minority 0.99 × 3, 0.17, 0.15.", "The band gap is direct, at the zone-boundary point k = (1, 0, 0). The conduction bands are as low at a point near k = (0.16, 0.11, 0), to within 0.01 eV. Here k is in the reciprocal axes of the conventional cell."]}, "run_times": {"relaxation_and_ground_state": ["The learned potential PET-OMat, first guess at the structure, which DFT may not use (52 atoms): 12 s on 4 vCPUs (AMD EPYC).", "r²SCAN+U single point, 3 runs (spin-polarised): from 49 s (52 atoms, 16 k-points, light settings) to 2.1 min (52 atoms, 16 k-points) on 4 vCPUs, summing to 4.5 min.", "r²SCAN+U single point, 3 runs (spin-polarised): from 4 s (104 atoms, 8 k-points, light settings) to 6 s (52 atoms, 72 k-points) on one H100 GPU, summing to 16 s.", "r²SCAN+U single point (52 atoms, 72 k-points, spin-polarised): 3.9 min on 16 vCPUs (AMD EPYC).", "r²SCAN+U relaxation (52 atoms, 16 k-points, spin-polarised, 5 steps): 1.8 min on 4 vCPUs (Intel Xeon 6975P-C).", "r²SCAN+U single point (52 atoms, 16 k-points, light settings): 52 s on 4 vCPUs (Intel Xeon).", "r²SCAN+U single point, 16 runs (spin-polarised, light settings): from 18 s (52 atoms, 16 k-points) to 1.8 min (104 atoms, 16 k-points) on 16 vCPUs, summing to 12 min.", "r²SCAN+U single point with band energies, 3 runs (52 atoms, 72 k-points, spin-polarised): from 2.0 min (bands at 11 k-points) to 2.9 min (bands at 53 k-points) on 16 vCPUs, summing to 7.5 min.", "Together these used 6.8 vCPU-hours and 16 s of an H100."]}}